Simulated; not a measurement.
{"formula": "Mo2FePt", "space_group": "P4/mmm", "property": "plasma frequency and Fermi velocity", "method": {"name": "r²SCAN", "program": "The DFT code and BoltzTraP2 26.3.1", "known_error": "In our tests on 28 metals, its plasma frequencies missed the measured ones by 13% in the median and were mostly too high, most of all in the magnets Fe and FeSn, at 1.7 and 2.6 times the measured."}, "notes": ["BoltzTraP2 interpolated the bands from 456 irreducible k-points. The sums over the Fermi surface are at 300 K, without spin–orbit coupling. The plasma frequency is Drude's, unscreened. All electrons are taken to have one mean free path λ, which isn't calculated. Correlations that make electrons heavier are left out.", "These are the figures of the magnetic order that is given, and can change much with that order.", "The remaining notes are on the crystal's structure and ground state.", "r²SCAN puts the magnetic metals Cr, Fe and Co too low in energy beside many of their compounds, so one that has been made can seem unstable, most of all where that element is among its competing phases.", "r²SCAN can give a metal moments that are too large, or that the real one lacks, and can choose the wrong order."], "values": {"plasma_frequency_eV": 5.23, "rms_fermi_velocity_1e5_m_per_s": 4.59, "resistivity_times_mean_free_path_1e-16_ohm_m2": 8.87, "lowest_plasma_frequency_eV": 4.54, "highest_plasma_frequency_eV": 5.55, "resistivity_times_mean_free_path_along_best_axis_1e-16_ohm_m2": 8.07, "resistivity_times_mean_free_path_along_worst_axis_1e-16_ohm_m2": 11.0}, "structure": {"cell": {"a": 2.716, "c": 7.735}, "sites": [["Mo", "2g", 0, 0, 0.2308], ["Fe", "1c", 0.5, 0.5, 0], ["Pt", "1d", 0.5, 0.5, 0.5]], "relaxed_in": "r²SCAN", "starting_structure": "a calculated one from the Alexandria database"}, "ground_state": {"method": "r²SCAN", "program": "dft", "energy_above_hull_meV_per_atom": 132, "magnetic_order": "antiferromagnetic"}, "notes_on_the_results": {"notes": ["The plasma frequency is 5.55 eV in the ab plane and 4.54 along c, with a root mean square of 5.23. On their own k-mesh, these sums have 0.71 states per eV and atom at the Fermi level.", "The resistivity times λ is 8.07 × 10⁻¹⁶ Ω m² in the ab plane and 11.0 along c, with a harmonic mean of 8.87."]}, "run_times": {"this_property": ["r²SCAN single point with band energies, 5 runs (8 atoms, 800 k-points, spin-polarised): from 7 s (bands at 72 k-points) to 41 s (bands at 320 k-points) on 16 vCPUs, summing to 2.1 min.", "BoltzTraP2, band interpolation and Boltzmann transport, 3 runs (8 atoms, 16 bands): from 7 s (72 irreducible k-points) to 8 s (456 irreducible k-points) on 4 vCPUs (AMD EPYC), summing to 22 s.", "Together these used 35 vCPU-minutes."]}}